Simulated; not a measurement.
{"formula": "Cs3AcPu2S6", "space_group": "C2/m", "property": "band gap", "method": {"name": "HSE06, without phonons or spin–orbit coupling", "program": "dft", "known_error": "We have no test on such magnets, and in our tests on four magnetic dioxides of actinides HSE06 missed the measured gap by 0.3 eV on average."}, "notes": ["Whether the gap is direct is judged in the zone of the magnetic cell, which is 4 times as large as the crystal's primitive cell and folds its bands.", "HSE06 with spin–orbit coupling isn't set up here for magnets.", "Spin–orbit coupling, which is left out, splits a partly filled f shell, and may change this gap markedly.", "The remaining notes are on the crystal's structure and ground state.", "A partly filled 5f shell has several states in r²SCAN, and a calculation can end in one that is up to 0.1 eV per atom above the lowest, with another gap and another ranking of the magnetic orders.", "r²SCAN puts the filled 5f levels of plutonium too high and the empty ones too low, so the real gap may be much wider than r²SCAN's.", "r²SCAN+rVV10 can choose the wrong magnetic order, or give one to a crystal that really has none."], "caution": "The crystal's structure or ground state is in some doubt; see the notes after the results.", "values": {"band_gap_eV": 2.81, "gap_type": "indirect", "least_direct_gap_eV": 2.86, "band_gap_with_spin_orbit_eV": null}, "structure": {"cell": {"a": 7.397, "b": 12.811, "c": 8.389, "beta": 107.14}, "sites": [["Cs", "2a", 0, 0, 0], ["Cs", "4g", 0, 0.3359, 0], ["Ac", "2d", 0, 0.5, 0.5], ["Pu", "4h", 0, 0.1669, 0.5], ["S", "4i", 0.2139, 0, 0.6866], ["S", "8j", 0.2369, 0.3258, 0.6878]], "relaxed_in": "r²SCAN+rVV10", "starting_structure": "a calculated one from the Alexandria database"}, "ground_state": {"method": "r²SCAN+rVV10", "program": "dft", "energy_above_hull_meV_per_atom": 10, "band_gap_eV": 0.92, "magnetic_order": "antiferromagnetic"}, "notes_on_the_results": {"notes": ["The remaining notes are on the crystal's structure and ground state.", "The ground state's moments on plutonium are the spins alone, without the orbital moments that spin–orbit coupling brings. The real moments on plutonium, and their order, may be quite different, or they may vanish.", "In its magnetic order, a distortion shifts atoms by up to 0.02 Å, which is averaged out in the structure that is given."]}, "run_times": {"this_property": ["HSE06 single point with band energies, 2 runs (48 atoms, 4 k-points, bands at 3 k-points, spin-polarised): 3.8 to 5.8 h each on 32 vCPUs (Intel Xeon).", "PBEsol+U single point, 2 runs (48 atoms, 4 k-points, spin-polarised): 61 s to 7.7 min each on 16 vCPUs (Intel Xeon).", "PBEsol+U search for the lowest filling of the orbitals (48 atoms, 4 k-points, spin-polarised, light settings): 20 min on 16 vCPUs (Intel Xeon).", "Together these used 314 vCPU-hours."]}}